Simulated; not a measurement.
{"formula": "AgSeO3", "space_group": "P-1", "property": "refractive index and optical absorption", "method": {"name": "r²SCAN+rVV10 by independent particles, moved to HSE06's gap, without excitons, local fields, phonons or spin–orbit coupling", "program": "dft", "known_error": "We have no test on magnets, and in our tests on 54 other crystals with direct gaps over 1.2 eV, it missed the refractive index measured below the gap by 3% on average."}, "notes": ["The onsets share the error of HSE06's gap. We have no test on such magnets, and in our tests on 44 magnetic insulators of 3d metals HSE06 missed the measured gap by 0.7 eV on average.", "Coordinates of k are in the reciprocal axes of the conventional cell.", "The remaining notes are on the crystal's structure and ground state.", "Without a U, the gap in r²SCAN+rVV10 of a compound with moments on an open d shell can be several times too narrow.", "r²SCAN+rVV10 can choose the wrong magnetic order, or give one to a crystal that really has none."], "caution": "Some of these results are doubtful; see the notes after them.", "values": {"refractive_index_at_long_wavelengths": 2.46, "electronic_permittivity": 6.23, "refractive_index_at_589_nm": 5.09, "refractive_index_at_589_nm_by_polarisation": {"at 20° from a": 2.74, "at 40° from c": 4.75, "at 26° from b": 7.84}, "birefringence_at_long_wavelengths": 1.074, "birefringence_at_589_nm": 5.099, "abbe_number": null, "onset_of_direct_absorption_at_1_per_μm_eV": 2.02, "onset_above_band_gap_eV": 0.19, "onset_of_direct_absorption_at_10_per_μm_eV": 2.03, "direct_absorption_at_589_nm_per_μm": 58, "efficiency_of_an_ideal_solar_cell_0.5_μm_thick_by_direct_absorption_percent": 19.9}, "structure": {"cell": {"a": 4.783, "b": 5.612, "c": 7.107, "alpha": 104.16, "beta": 95.91, "gamma": 116.21}, "sites": [["Ag", "2i", 0.1167, 0.254, 0.3923], ["Se", "2i", 0.2295, 0.7257, 0.2367], ["O", "2i", 0.0684, 0.1954, 0.7019], ["O", "2i", -0.0187, 0.6322, 0.8702], ["O", "2i", 0.3528, 0.7018, 0.4691]], "relaxed_in": "r²SCAN+rVV10", "starting_structure": "a calculated one from the Alexandria database"}, "ground_state": {"method": "r²SCAN+rVV10", "program": "dft", "energy_above_hull_meV_per_atom": 105, "magnetic_order": "antiferromagnetic"}, "notes_on_the_results": {"notes": ["Every transition is moved up by 1.29 eV, which makes the least direct gap 2.02 eV, as in HSE06. The band gap in HSE06 is 1.83 eV, and without phonons nothing is absorbed between the two.", "The transition across r²SCAN+rVV10's least direct gap, at a point near k = (0.3, −0.58, 0.65), is weak: its Kane energy 2|p|²/m is 0.26 eV, as a mean over polarisations. No transition at that point up to 3.0 eV higher has a mean Kane energy of 1 eV. But absorption is strong just above that gap, so the transition across the least direct gap doesn't describe the edge.", "Up to 9 eV, the mean ε₂, smoothed by 0.1 eV, has peaks of 20 at 2.1 eV, 1.9 at 4.3 eV and 3.8 at 7.8 eV.", "Light of 589 nm lies above the direct gap, so the index there is the real part of a complex one, which we haven't tested and which can change fast with the wavelength. The mean index doesn't rise from 656 nm to 486, where it is 3.54 and 1.61, so it has no Abbe number.", "The mean indices, the absorption, its onsets and the efficiency are from n and k averaged over the three principal polarisations, whose permittivities are the eigenvalues of the complex tensor. The electronic permittivity is the mean of those eigenvalues in the static limit, and so needn't be the mean index squared. At 589 nm the three polarisations have indices of 2.50, 5.16 and 7.61, and coefficients 4πk/λ of 20, 64 and 90 per μm. The principal polarisations aren't all linear here, so their indices differ from those of linear ones, which give the birefringence. Where the polarisations differ much, a real film or powder can be far from their mean, depending on its grains' size and orientation.", "Sunlight (AM1.5G) offers 18.8 mA/cm² above the band gap of 1.83 eV, of which a film 500 nm thick on a mirror, with no reflection at its front, absorbs 14.2 by direct transitions. With only the radiative loss of a perfect absorber with that gap, a film's efficiency would be 19.9%. That is as uncertain as the absorption near the edge.", "The shift exceeds the gap that it corrects, so the strength of the absorption near the edge is uncertain. Where that absorption is strong, the index is uncertain too, even at long wavelengths. In a magnet one shift for all transitions is crude, and those within an ion's own shell, which colour many such crystals, are missing. Local fields would lower the index and the absorption most for light polarised perpendicular to its layers. In our tests on four layered semiconductors, that index less the one within the layers was 0.2 to 0.6 too high, so a large birefringence may be half the real one, and a small one many times too small or of the wrong sign.", "The remaining notes are on the crystal's structure and ground state.", "The crystal's relaxation moved far from the starting structure.", "Another structure of this formula, one built by analogy in space group Pnma, lies 85 meV per atom below the crystal."]}, "run_times": {"this_property": ["HSE06 single point with band energies (10 atoms, 60 k-points, bands at 10 k-points, spin-polarised): 60 s on 16 vCPUs (AMD EPYC).", "r²SCAN+rVV10 single point with independent-particle optics (10 atoms, 280 k-points, 87 bands, k·p interpolation between the k-points, spin-polarised): 79 s on 16 vCPUs (AMD EPYC).", "r²SCAN+rVV10 single point with independent-particle optics (10 atoms, 280 k-points, 1 k-point for the optics, 14 empty bands, spin-polarised): 72 s on 16 vCPUs (AMD EPYC).", "Together these used 56 vCPU-minutes."]}}